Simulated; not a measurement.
{"title": "GeH₃* + H* → GeH₂* + H₂(g), at neighbouring atoms of two dimers in one row (Ge–GeH₃ and Ge–H) on otherwise H-covered Si(001)-2×1", "sort": "elimination from an adsorbed fragment", "process": "epitaxy on Si from the vapour, or its doping, pretreatment or contamination", "equation": "GeH₃* + H* → GeH₂* + H₂(g)", "surface": "H-covered Si(001)-2×1: rows of dimers, eight to a cell. Each dangling bond bears H, except at the reacting site. The site is neighbouring atoms of two dimers in one row (Ge and Ge), of which the first bears GeH₃ and the second H. In the equation, * marks a group on the surface.", "series": [{"series": "elimination from an adsorbed fragment, as the reaction changes (crystal: Si; face: (001)-2×1; cover of the other sites: H; site: neighbouring atoms of two dimers in one row; site's atoms: Ge and Ge)", "what_changes": "the reaction", "here": "GeH₃* + H* → GeH₂* + H₂(g), at neighbouring atoms of two dimers in one row (Ge–GeH₃ and Ge–H)"}, {"series": "elimination from an adsorbed fragment, as the site's atoms change (reaction: GeH₃* + H* → GeH₂* + H₂(g); crystal: Si; face: (001)-2×1; cover of the other sites: H; site: neighbouring atoms of two dimers in one row)", "what_changes": "the site's atoms", "here": "at neighbouring atoms of two dimers in one row (Ge–GeH₃ and Ge–H)"}, {"series": "elimination from an adsorbed fragment, as the site changes (reaction: GeH₃* + H* → GeH₂* + H₂(g); crystal: Si; face: (001)-2×1; cover of the other sites: H; site's atoms: Ge and Ge)", "what_changes": "the site", "here": "at neighbouring atoms of two dimers in one row (Ge–GeH₃ and Ge–H)"}], "method": {"slab": "The slab has 7 atomic layers, and was built at the bulk's r²SCAN+rVV10 lattice constants. Its lowest two layers are held, as is the underside's ending of H. The top's reconstruction and cover were chosen, and weren't tested against others. For this record DFT relaxed all but the 64 held atoms of the slab's 163 (Ge₃Si₁₁₀H₅₀), in a periodic cell of 15.37 by 15.37 Å at 90° (2.36 nm²) that is 30 Å high.", "dft": "Plane-wave PAW DFT in our DFT code, with a cutoff of 510 eV (around which the plane waves fade out), the single k-point (0.25, 0.25), Gaussian smearing of 0.02 eV and a dipole correction. Each gas is one molecule in a box, at the same cutoff. Structures were converged on r²SCAN+rVV10's own forces, to 0.03 eV/Å unless a doubt says otherwise, by our optimiser, in which a learned potential only chooses the next point. Each energy is then a single point with a search for lower electronic states, magnetic ones included. The values in HSE06-D3(BJ), rev-vdW-DF2, RPBE and ωB97M-V are such single points on r²SCAN+rVV10's structures, and not those methods' own minima or saddles. RPBE has no dispersion term, so can put a state that dispersion binds, as it does a large adsorbed molecule, far too high.", "search": "Paths were searched with the potential PET-MAD (PET-MAD-S 1.6, learned from r²SCAN without spin), with D3(BJ) added. From 6 choices of reacting atoms it relaxed 96 poses with the bonds half made, tried to climb from 3 of them to saddles, and drove the bonds from 10 other starts, and found 8 paths, repeats included. The choices were of these sorts: the group's H leaves with the other site's H; the group's H leaves with the other site's H, and its Ge atom bonds to that site. 2 of the lowest paths were then tried in DFT. The record gives one that runs downhill from the gas if there is one, and otherwise the lowest, preferring those without side reactions. Each saddle has a negative curvature in DFT, and was followed down on both sides. A lower path, or another reaction altogether, may exist.", "clusters": "A value “on a cluster” is the slab's in HSE06-D3(BJ), plus the named method's less HSE06-D3(BJ)'s on H14Ge3Si3, which is cut from each structure around the reacting atoms, with H on its 9 cut bonds. A gas is its own cluster. Those runs are our DFT code's, all-electron and scalar-relativistic, with the functionals in x2c-TZVPPall with added diffuse functions, and with no counterpoise correction. CCSD(T) is on restricted Hartree–Fock orbitals, with a frozen core and frozen natural orbitals, in x2c-TZVPPall, and MP2 adds the step to x2c-QZVPPall with diffuse functions, without extrapolating. Whatever the cluster leaves out, such as most of a molecule's binding by dispersion, stays the hybrid's. As a test of the cut, the change from r²SCAN+rVV10 to HSE06-D3(BJ) in the reaction energy differs by 0.03 eV between cluster and slab, or 3% of that value.", "zero_point_terms": "They are harmonic, from the vibrations of 11 atoms at and around the reacting bonds, with all the others held. Each is for r²SCAN+rVV10's own states, and needn't suit a method whose value is between others."}, "known_errors": ["This sort of step hasn't been checked against measurements. Where 17 of our saddles' energies from the gas were set against experiments, mostly for small molecules on silicon and metals, r²SCAN+rVV10 was off by 0.38 eV on average (70% of their mean size), and too low in 16. On the same structures the error was 0.30 eV (55%) in rev-vdW-DF2, 0.28 eV (51%) in RPBE.", "In 94 random steps of this kind, a second search with two to four times the tries found a path more than 0.1 eV lower, or one with no barrier, in 6, where barriers averaged 1.0 eV. Six slower ones hadn't ended, and neither search can find a mechanism that wasn't among its routes.", "On our structures, mostly of non-metals, VASP's single points repeated 133 of r²SCAN+rVV10's barriers to 0.008 eV on average (1% of their mean size), and 159 reaction energies to 0.012 eV (1%). A finer k-mesh moved such values by under 0.01 eV on average (under 1%), and by 0.17 eV at most.", "Energies are electronic ones, extrapolated to no smearing, with no zero-point, thermal or entropy terms and no spin–orbit coupling. They hold for this slab and coverage, and the slab's size wasn't varied for this case."], "reacting_bonds": {"site_and_mechanism": "the group's H leaves with the other site's H", "bonds_to_form": ["H163–H159"], "bonds_to_break": ["Ge160–H163", "Ge15–H159"]}, "outcome": "One saddle was found on the path.", "values": [{"quantity": "barrier", "definition": "The energy of the saddle less that of the surface before the step.", "eV": {"r²SCAN+rVV10": 2.17, "CCSD(T) on a cluster": null, "HSE06-D3(BJ)": 2.21, "rev-vdW-DF2": 2.02, "RPBE": 2.01, "ωB97M-V on a cluster": null}, "agreement": "The slab's 3 methods with dispersion span 0.19 eV, or 9% of r²SCAN+rVV10's value.", "zero_point_term_to_add_eV": {"r²SCAN+rVV10": -0.12}}, {"quantity": "reverse barrier", "definition": "The energy of the saddle less that of intermediate 2. In RPBE, another of the path's saddles or minima gives a larger value, which is the one given.", "eV": {"r²SCAN+rVV10": 1.33, "CCSD(T) on a cluster": null, "HSE06-D3(BJ)": 1.35, "rev-vdW-DF2": 1.37, "RPBE": 1.37, "ωB97M-V on a cluster": null}, "agreement": "The slab's 3 methods with dispersion span 0.04 eV, or 3% of r²SCAN+rVV10's value.", "zero_point_term_to_add_eV": {"r²SCAN+rVV10": -0.03}}, {"quantity": "reaction energy", "definition": "The energy of the products apart less that of the surface before the step. It's negative where the step releases energy. The surface after was relaxed from this path's end, and may not be in its lowest form.", "eV": {"r²SCAN+rVV10": 0.9, "CCSD(T) on a cluster": 0.98, "HSE06-D3(BJ)": 0.94, "rev-vdW-DF2": 0.71, "RPBE": 0.65, "ωB97M-V on a cluster": 1.03}, "agreement": "The slab's 3 methods with dispersion agree on the sign, and span 0.23 eV, or 26% of r²SCAN+rVV10's value. RPBE, without dispersion, has the same sign as r²SCAN+rVV10.", "zero_point_term_to_add_eV": {"r²SCAN+rVV10": -0.14}}, {"quantity": "reaction energy before anything leaves", "definition": "The energy of the path's end less that of the surface before the step.", "eV": {"r²SCAN+rVV10": 0.89, "CCSD(T) on a cluster": 0.95, "HSE06-D3(BJ)": 0.91, "rev-vdW-DF2": 0.68, "RPBE": 0.64, "ωB97M-V on a cluster": 1.0}, "agreement": "The slab's 3 methods with dispersion agree on the sign, and span 0.23 eV, or 26% of r²SCAN+rVV10's value. RPBE, without dispersion, has the same sign as r²SCAN+rVV10.", "zero_point_term_to_add_eV": {"r²SCAN+rVV10": -0.1}}, {"quantity": "desorption energy of what leaves", "definition": "The energy of the products apart less that of the path's end. It includes the surface's relaxation afterwards, and no barrier to it was searched for.", "eV": {"r²SCAN+rVV10": 0.01, "CCSD(T) on a cluster": 0.03, "HSE06-D3(BJ)": 0.03, "rev-vdW-DF2": 0.03, "RPBE": 0.01, "ωB97M-V on a cluster": 0.03}, "agreement": "The slab's 3 methods with dispersion agree on the sign, and span 0.02 eV.", "zero_point_term_to_add_eV": {"r²SCAN+rVV10": -0.04}}], "rate_constants": {"about": "log₁₀ of rates in s⁻¹ over one saddle at one site, by harmonic transition-state theory. Each takes its method's energies, and r²SCAN+rVV10's quantum vibrations of the atoms that the zero-point terms cover, with those under 50 cm⁻¹ raised to that. The spread is that of the methods with dispersion. It isn't the whole error, since tunnelling, other paths, anharmonic motion and the other atoms' entropy are left out. None is given where a barrier is too low for the theory, or from a molecule that the method binds by under 3kT. They haven't been checked against measurements, and aren't rates of growth or etching.", "tables": [{"of": "From the surface before the step over the saddle.", "rates": [{"celsius": 400, "log10_per_second": {"r²SCAN+rVV10": -1.4, "HSE06-D3(BJ)": -1.6, "rev-vdW-DF2": -0.2, "RPBE": -0.2}, "spread_in_decades": 1.4}, {"celsius": 600, "log10_per_second": {"r²SCAN+rVV10": 2.3, "HSE06-D3(BJ)": 2.1, "rev-vdW-DF2": 3.2, "RPBE": 3.3}, "spread_in_decades": 1.1}, {"celsius": 800, "log10_per_second": {"r²SCAN+rVV10": 4.7, "HSE06-D3(BJ)": 4.5, "rev-vdW-DF2": 5.4, "RPBE": 5.4}, "spread_in_decades": 0.9}, {"celsius": 1000, "log10_per_second": {"r²SCAN+rVV10": 6.3, "HSE06-D3(BJ)": 6.2, "rev-vdW-DF2": 6.9, "RPBE": 6.9}, "spread_in_decades": 0.7}]}]}, "notes": ["Where two minima follow each other on the path, the saddle between them wasn't located. They can differ in conformation or in bonding.", "CCSD(T) on a cluster gave no energy for the saddle. A closed shell or a doublet on the cluster can't stand for the slab's spin.", "ωB97M-V on a cluster gave no energy for the saddle. A closed shell or a doublet on the cluster can't stand for the slab's spin."], "states": {"about": "All of these are r²SCAN+rVV10's, unless a key names another method. An atom's number is its place in the cell, and a bonded neighbour is any atom within about 1.3 times the sum of the covalent radii, which at a saddle can be a mere contact. Energies count from the surface before the step, with any arriving gas far away. An imaginary wavenumber is from DFT's curvature along a direction that the optimiser's model gave, so its size is a lower limit. Stiff vibrations are the harmonic ones above 1300 cm⁻¹, of the atoms around the reacting bonds alone. Bader's charges are left out where their basins were doubtful, and on a slab with covalent bonds between like atoms, where their signs can mislead. Löwdin's are on another scale, and are too positive by the electrons that their orbitals miss, as their mean shows. Atoms' moments are Hirshfeld's. A slab's gap and edges are those of the whole thin slab at its k-points, surface states and underside included, so they aren't the material's own. Those points omit Γ, so they can overstate even the slab's gap, and serve only to compare states. Where a molecule has no bound empty level, its LUMO is a state of its box. The dipole is the whole cell's, and is positive where its positive end is on top.", "in_order": [{"state": "the surface before the step", "is": "a minimum", "energy_eV": 0.0, "lengths_Å": {"H163–H159": 3.09, "Ge160–H163": 1.53, "Ge15–H159": 1.54}, "stiff_vibrations_per_cm": [2063, 2121, 2138, 2140, 2160], "bonded_neighbours_Å": {"Ge15": "H159 1.54, Si31 2.39, Si27 2.39, Si16 2.45", "H159": "Ge15 1.54", "Ge160": "H163 1.53, H162 1.53, H161 1.53, Ge11 2.41", "H163": "Ge160 1.53"}, "loewdin_charges_e": {"Ge15": 0.02, "H159": -0.01, "Ge160": 0.28, "H163": -0.03, "mean of all atoms": 0.04}, "gap_eV": {"r²SCAN+rVV10": 1.99, "HSE06-D3(BJ)": 2.44}, "band_edges_from_the_vacuum_eV": {"r²SCAN+rVV10": {"highest_filled": -5.36, "lowest_empty": -3.37}, "HSE06-D3(BJ)": {"highest_filled": -5.61, "lowest_empty": -3.17}}, "dipole_e_Å": 0.22}, {"state": "the path's start", "is": "a minimum", "energy_eV": 0.01, "lengths_Å": {"H163–H159": 2.99, "Ge160–H163": 1.53, "Ge15–H159": 1.54}}, {"state": "intermediate 1", "is": "a minimum", "energy_eV": 0.0, "lengths_Å": {"H163–H159": 2.93, "Ge160–H163": 1.53, "Ge15–H159": 1.53}}, {"state": "the saddle", "is": "a saddle", "energy_eV": 2.17, "lengths_Å": {"H163–H159": 0.77, "Ge160–H163": 2.5, "Ge15–H159": 2.53}, "angles_deg": {"Ge160–H163–H159": 143, "Ge15–H159–H163": 138}, "imaginary_wavenumber_per_cm": 211, "stiff_vibrations_per_cm": [2048, 2093, 2160, 3768], "bonded_neighbours_Å": {"Ge15": "Si27 2.39, Si31 2.39, Si16 2.45", "H159": "H163 0.77", "Ge160": "H162 1.53, H161 1.54, Ge11 2.41", "H163": "H159 0.77"}, "loewdin_charges_e": {"Ge15": -0.05, "H159": 0.02, "Ge160": 0.17, "H163": 0.02, "mean of all atoms": 0.04}, "moments_muB": {"cell": 0.0, "Ge160": 0.6, "Ge15": -0.46}, "gap_eV": {"r²SCAN+rVV10": 1.0, "HSE06-D3(BJ)": 1.35}, "dipole_e_Å": 0.19}, {"state": "intermediate 2", "is": "a minimum", "energy_eV": 0.85, "lengths_Å": {"H163–H159": 0.74, "Ge160–H163": 3.81, "Ge15–H159": 3.85}, "stiff_vibrations_per_cm": [2042, 2073, 2155, 4392], "bonded_neighbours_Å": {"Ge15": "Si27 2.39, Si31 2.45, Si16 2.45, Ge160 2.51", "H159": "H163 0.74", "Ge160": "H162 1.54, H161 1.54, Ge15 2.51, Ge11 2.51", "H163": "H159 0.74"}, "loewdin_charges_e": {"Ge15": -0.08, "H159": 0.03, "Ge160": 0.24, "H163": 0.03, "mean of all atoms": 0.04}, "gap_eV": {"r²SCAN+rVV10": 1.95, "HSE06-D3(BJ)": 2.4}, "dipole_e_Å": 0.25, "other_bonds_since_the_reactants": "Ge15–Ge160 formed"}, {"state": "the path's end", "is": "a minimum", "energy_eV": 0.89, "lengths_Å": {"H163–H159": 0.74, "Ge160–H163": 6.67, "Ge15–H159": 6.85}, "stiff_vibrations_per_cm": [2045, 2077, 2156, 4422], "bonded_neighbours_Å": {"Ge15": "Si27 2.39, Si31 2.45, Si16 2.45, Ge160 2.51", "H159": "H163 0.74", "Ge160": "H162 1.54, H161 1.54, Ge15 2.51, Ge11 2.51", "H163": "H159 0.74"}, "loewdin_charges_e": {"Ge15": -0.08, "H159": 0.04, "Ge160": 0.25, "H163": 0.04, "mean of all atoms": 0.04}, "gap_eV": {"r²SCAN+rVV10": 1.95, "HSE06-D3(BJ)": 2.4}, "dipole_e_Å": 0.25, "other_bonds_since_the_reactants": "Ge15–Ge160 formed"}, {"state": "the surface after the step", "is": "a minimum", "stiff_vibrations_per_cm": [2045, 2076, 2155], "bonded_neighbours_Å": {"Ge15": "Si27 2.39, Si31 2.45, Si16 2.45, Ge160 2.51", "Ge160": "H162 1.54, H161 1.54, Ge11 2.51, Ge15 2.51"}, "loewdin_charges_e": {"Ge15": -0.08, "Ge160": 0.25, "mean of all atoms": 0.04}, "gap_eV": {"r²SCAN+rVV10": 1.95, "HSE06-D3(BJ)": 2.4}, "band_edges_from_the_vacuum_eV": {"r²SCAN+rVV10": {"highest_filled": -5.32, "lowest_empty": -3.37}, "HSE06-D3(BJ)": {"highest_filled": -5.56, "lowest_empty": -3.16}}, "dipole_e_Å": 0.25, "other_bonds_since_the_reactants": "Ge15–Ge160 formed"}, {"state": "the leaving gas", "is": "a molecule of H₂", "lengths_Å": {"H163–H159": 0.74}, "stiff_vibrations_per_cm": [4429], "bonded_neighbours_Å": {"H159": "H163 0.74", "H163": "H159 0.74"}, "loewdin_charges_e": {"H159": 0.04, "H163": 0.04, "mean of all atoms": 0.04}, "homo_lumo_gap_eV": {"r²SCAN+rVV10": 10.91, "HSE06-D3(BJ)": 11.49}}]}, "structures": {"about": "Positions in Å of the reacting groups and the atoms that hold them, with the vacuum along +z. The slab is periodic in its plane, so two bonded atoms may be printed a cell apart. The minima and saddles are r²SCAN+rVV10's.", "the path's start": "Ge11 8.38 7.67 15.04; Ge15 8.40 11.54 15.02; Si16 10.84 11.53 15.00; Si27 7.79 9.60 13.76; Si31 7.79 13.48 13.76; H159 7.84 11.54 16.45; Ge160 7.39 7.61 17.25; H161 6.26 6.59 17.26; H162 8.43 7.20 18.29; H163 6.83 8.97 17.62", "the saddle": "Ge11 8.38 7.66 15.04; Ge15 8.41 11.55 14.99; Si16 10.86 11.53 14.99; Si27 7.79 9.61 13.75; Si31 7.78 13.49 13.76; H159 7.19 10.68 17.02; Ge160 7.34 7.54 17.20; H161 6.40 6.32 17.32; H162 8.32 7.53 18.38; H163 6.93 10.00 17.29", "the path's end": "Ge11 8.39 7.87 15.03; Ge15 8.39 11.35 15.03; Si16 10.84 11.48 14.98; Si27 7.86 9.61 13.48; Si31 7.76 13.42 13.87; H159 4.95 15.72 19.04; Ge160 7.63 9.61 16.67; H161 6.10 9.61 16.71; H162 8.16 9.61 18.11; H163 5.66 15.51 19.07"}, "run_times": ["relaxations with the learned potential PET-MAD and D3(BJ) (163 atoms): 34 s on 8 vCPUs (AMD EPYC).", "search for the step's paths with the learned potential PET-MAD and D3(BJ) (163 atoms): 3,633 s on 16 vCPUs (AMD EPYC).", "r²SCAN+rVV10 relaxation in our DFT code, with the learned potential PET-MAD choosing the steps, 2 runs (161 to 163 atoms): 66 to 92 s each on 16 vCPUs (AMD EPYC).", "r²SCAN+rVV10 single point in our DFT code, with a search for lower electronic states, 8 runs (161 to 163 atoms): 146 to 424 s each on 16 vCPUs (AMD EPYC).", "r²SCAN+rVV10 search for saddles and their ends in our DFT code, with the learned potential PET-MAD choosing the steps (163 atoms): 16,284 s on 16 vCPUs (AMD EPYC).", "r²SCAN+rVV10 relaxation of a molecule in our DFT code, with the learned potential PET-MAD choosing the steps (2 atoms): 24 s on 8 vCPUs (Intel Xeon).", "r²SCAN+rVV10 single point of a molecule in our DFT code, with a search for lower electronic states (2 atoms): 34 s on 8 vCPUs (Intel Xeon).", "rev-vdW-DF2 single point of a molecule in our DFT code, with a search for lower electronic states (2 atoms): 17 s on 8 vCPUs (Intel Xeon).", "RPBE single point of a molecule in our DFT code, with a search for lower electronic states (2 atoms): 8 s on 8 vCPUs (Intel Xeon).", "HSE06-D3(BJ) single point of a molecule in our DFT code, with a search for lower electronic states (2 atoms): 16 s on 8 vCPUs (Intel Xeon).", "rev-vdW-DF2 single point in our DFT code, with a search for lower electronic states, 2 runs (163 atoms): 139 to 206 s each on 16 vCPUs (AMD EPYC, Intel Xeon).", "RPBE single point in our DFT code, with a search for lower electronic states, 2 runs (163 atoms): 91 to 110 s each on 16 vCPUs (AMD EPYC).", "HSE06-D3(BJ) single point in our DFT code, with a search for lower electronic states, 2 runs (163 atoms): 21 to 24 s each on one H200.", "rev-vdW-DF2 single points on 3 structures in our DFT code, with a search for lower electronic states (163 atoms): 527 s on 16 vCPUs (AMD EPYC).", "RPBE single points on 3 structures in our DFT code, with a search for lower electronic states (163 atoms): 440 s on 16 vCPUs (AMD EPYC).", "HSE06-D3(BJ) single points on 3 structures in our DFT code, with a search for lower electronic states (163 atoms): 72 s on one H200.", "r²SCAN+rVV10 force constants by finite differences in our DFT code, 5 runs (161 to 163 atoms): 1,169 to 4,371 s each on 16 vCPUs (AMD EPYC, Intel Xeon).", "r²SCAN+rVV10 force constants by finite differences in our DFT code (2 atoms): 42 s on 8 vCPUs (Intel Xeon).", "ωB97M-V single point in our DFT code, with a search for lower electronic states (163 atoms): 78 s on one H200.", "single points of a molecule or a capped cluster in HSE06-D3(BJ), ωB97M-V, r²SCAN+rVV10, in a triple-zeta basis, in our DFT code, 5 runs (2 to 20 atoms): 5 to 24 s each on 8 vCPUs (AMD EPYC, Intel Xeon).", "CCSD(T) of a molecule or a capped cluster in a triple-zeta basis, with MP2 in a quadruple-zeta one, in our DFT code, 4 runs (18 to 20 atoms): 107 to 199 s each on 16 vCPUs (AMD EPYC, Intel Xeon).", "CCSD(T) of a molecule or a capped cluster in a triple-zeta basis, with MP2 in a quadruple-zeta one, in our DFT code (2 atoms): 5 s on 8 vCPUs (Intel Xeon)."]}